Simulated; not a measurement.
{"formula": "NbSiAs", "space_group": "P4/nmm", "property": "Seebeck coefficient against doping and temperature", "of": {"carriers": "electrons"}, "method": {"name": "Boltzmann equation at a constant relaxation time, on r²SCAN's bands with spin–orbit coupling", "program": "The DFT code and BoltzTraP2 26.3.1", "known_error": "In our tests on six undoped semimetals at 300 K, it had the wrong sign in four, and missed the measured coefficients by 9 to 177 μV/K. In later tests with the DFT code on ScAs and WSi₂, whose bands overlap by over 1 eV, it had the right signs, and missed their small coefficients by up to 7 μV/K. Our only test on a doped crystal whose bands overlap by over 0.1 eV in r²SCAN was Cu₃SbSe₄, which is really a semiconductor, and there it missed measured coefficients by up to 340 μV/K."}, "notes": ["Each mass is that of one parabolic band with as many electrons and the same conductivity or Seebeck coefficient. Those are of the electrons alone, and count the undoped crystal's own among them.", "The values without an axis are for grains of all orientations side by side.", "While one sign of carrier conducts, the coefficient depends on how the relaxation time changes with energy, and not on its length. The second set of values has scattering in proportion to the density of states, which in doped crystals missed measurements by more, nearly always falling short, and sometimes had the wrong sign. Among undoped semimetals it had the measured sign in CoSi, NbP, NbAs, TaAs and ScAs, but on r²SCAN's bands not in Fe₂VAl.", "Doping only moves the Fermi level in the static crystal's bands, which is crude at 10²¹ per cm³. Phonon drag and polarons are left out, and whether the crystal can be so doped or so heated isn't calculated."], "caution": "Some of these results are doubtful; see the notes after them.", "structure": {"origin_choice": 2, "cell": {"a": 3.503, "c": 7.922}, "sites": [["Nb", "2c", 0.25, 0.25, 0.2542], ["Si", "2a", 0.75, 0.25, 0], ["As", "2c", 0.25, 0.25, 0.6134]], "relaxed_in": "r²SCAN", "starting_structure": "a measured one from the Crystallography Open Database"}, "values": {"net_doping_per_cm3": [1e+18, 1e+19, 1e+20, 1e+21], "seebeck_coefficient_microvolt_per_K": {"300 K": [4, 3, -1, -30], "600 K": [-6, -6, -9, -33], "900 K": [-10, -10, -13, -31]}, "seebeck_coefficient_with_scattering_by_density_of_states_microvolt_per_K": {"300 K": [-9, -8, -6, -4], "600 K": [-10, -10, -9, -10], "900 K": [-10, -10, -11, -14]}, "seebeck_coefficient_by_axis_microvolt_per_K": {"a": {"300 K": [10, 10, 5, -28], "600 K": [3, 3, 0, -29], "900 K": [0, 0, -3, -27]}, "c": {"300 K": [-12, -12, -17, -35], "600 K": [-29, -29, -31, -41], "900 K": [-37, -37, -38, -42]}}, "conductivity_over_relaxation_time_1e18_per_ohm_m_s": {"300 K": [80, 80, 79, 100], "600 K": [91, 91, 92, 110], "900 K": [100, 100, 100, 110]}, "conductivity_over_relaxation_time_by_axis_1e18_per_ohm_m_s": {"a": {"300 K": [86, 86, 84, 100], "600 K": [98, 98, 97, 110], "900 K": [110, 110, 110, 120]}, "c": {"300 K": [68, 68, 69, 100], "600 K": [79, 79, 80, 100], "900 K": [86, 86, 87, 100]}}, "undoped_seebeck_coefficient_microvolt_per_K": {"300 K": 4, "600 K": -6, "900 K": -10}, "undoped_seebeck_coefficient_with_scattering_by_density_of_states_microvolt_per_K": {"300 K": -9, "600 K": -10, "900 K": -10}, "undoped_seebeck_coefficient_by_axis_microvolt_per_K": {"a": {"300 K": 10, "600 K": 4, "900 K": 0}, "c": {"300 K": -12, "600 K": -29, "900 K": -37}}, "undoped_conductivity_over_relaxation_time_1e18_per_ohm_m_s": {"300 K": 80, "600 K": 91, "900 K": 100}, "undoped_conductivity_over_relaxation_time_by_axis_1e18_per_ohm_m_s": {"a": {"300 K": 86, "600 K": 98, "900 K": 110}, "c": {"300 K": 68, "600 K": 79, "900 K": 86}}, "undoped_carriers_of_each_sign_per_cm3": {"300 K": 4.1e+20, "600 K": 5.7e+20, "900 K": 7.7e+20}, "fermi_level_above_the_conduction_band_bottom_eV": {"300 K": [0.37, 0.37, 0.38, 0.47], "600 K": [0.38, 0.38, 0.39, 0.47], "900 K": [0.38, 0.38, 0.39, 0.46]}, "conductivity_mass_in_electron_masses": {"300 K": [0.25, 0.25, 0.25, 0.34], "600 K": [0.29, 0.29, 0.3, 0.38], "900 K": [0.36, 0.36, 0.37, 0.44]}, "seebeck_mass_in_electron_masses": {"300 K": [0.89, 0.9, 0.99, 1.6], "600 K": [1.0, 1.0, 1.1, 1.3], "900 K": [1.1, 1.1, 1.1, 1.2]}, "highest_power_factor_over_relaxation_time_1e10_W_per_m_K2_s": {"300 K": 9.5, "600 K": 11, "900 K": 11}, "doping_at_that_power_factor_per_cm3": {"300 K": 1e+21, "600 K": 1e+21, "900 K": 1e+21}, "seebeck_coefficient_at_that_power_factor_microvolt_per_K": {"300 K": -30, "600 K": -33, "900 K": -31}, "overlap_of_these_bands_eV": 0.77}, "ground_state": {"method": "r²SCAN", "program": "dft", "energy_above_hull_meV_per_atom": 0, "magnetic_order": "none"}, "notes_on_the_results": {"notes": ["The undoped crystal's own electrons and holes change the coefficient by 10 μV/K or more up to 10²¹ per cm³ at 300 K, up to 10²¹ at 600 K and up to 10²¹ at 900 K, and the second set's often at heavier doping and lower temperature too. Those values, of which some even have their sign reversed, hang on the overlap, and on giving electrons and holes the same relaxation time. r²SCAN can close a real gap. HSE06 gives these bands no gap.", "The bands have an overlap of 0.77 eV, against an overlap of 0.70 eV without spin–orbit coupling. A narrow gap or an overlap can change much with the method, and these results with it.", "Within 0.3 eV of their bottom, the conduction bands have minima at a point near k = (0.18, 0.18, 0) (4 valleys). Here k is in the reciprocal axes of the conventional cell. Valleys with a barrier of under 15 meV between them count as one.", "BoltzTraP2 interpolated the bands from 682 k-points that symmetry leaves distinct, and misses further points in and around the overlap by about 3 meV.", "If the real crystal has a gap, even HSE06 may leave it too narrow or closed, since the structure was relaxed without one, which can move the bonds that set it.", "The undoped values hang on the overlap, and the coefficient above all on the assumption that electrons and holes have the same relaxation time. At 300 K the two sets disagree even in its sign, so the bands alone don't settle it.", "The highest power factor is sought among the dopings of 10¹⁷ to 10²¹ per cm³ that give the coefficient the carriers' own sign, and leave the Fermi level within 0.5 eV of the overlap. At 300, 600 and 900 K it is still rising at one of those limits. At 300, 600 and 900 K its coefficient is under 100 μV/K in size, so the carriers' own conduction of heat would leave a poor thermoelectric."]}, "run_times": {"this_property": ["r²SCAN+SOC single point with band energies, 4 runs (6 atoms, 576 k-points): from 11 s (bands at 50 k-points) to 20 s (bands at 269 k-points) on 16 vCPUs (AMD EPYC), summing to 66 s.", "BoltzTraP2, band interpolation and Boltzmann transport (6 atoms, 9 bands, 682 irreducible k-points): 31 s on 4 vCPUs (AMD EPYC).", "BoltzTraP2, band interpolation and search for valleys (6 atoms, 9 bands, 682 irreducible k-points): 26 s on 4 vCPUs (AMD EPYC).", "Together these used 21 vCPU-minutes."]}}